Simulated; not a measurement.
{"formula": "Ge3N4", "space_group": "P31c", "property": "point defect", "of": {"defect": "interstitial H"}, "method": {"name": "r²SCAN supercell at one k-point, searched from several starting structures in PBEsol, corrected for its size, and set against HSE06's band edges", "program": "VASP 6.6.1, with our DFT code for the band edges and the permittivity, and pydefect 0.10.1 for the correction", "known_error": "Hydrogen's levels were 0.07 eV from measured ones on average in eight semiconductors, though in wide gaps it came out deep where a shallow state is also seen; formation energies were 0.5 eV off for Schottky and Frenkel pairs, nearly all in halides, and a like calculation of neutral oxygen vacancies was 0.8 eV off."}, "notes": ["Charges from +1 to −1 were calculated, in a supercell of 84 atoms whose images lie 10.1 Å apart. There, at one mean-value k-point, away from Γ, VASP relaxed twelve defect structures with PBEsol, and then, with r²SCAN, the best at each charge that the defect held. A relaxation stops, often at its first step in the second functional, once it is predicted to gain under 4 meV more in the first or 8 meV in the second, and that gain is counted. One that runs out of steps may have up to 50 meV left. The size correction (after Kumagai and Oba) uses a static permittivity of 9.1 to 9.2 by axis.", "Only its likeliest places were calculated, so a lower one may have been missed. Only the nearest neighbours are listed, so longer bonds may be left out. HSE06 often makes so wide a gap too narrow, by a few tenths of an eV or, in the widest, by over 2 eV, so levels may lie further from one edge or both than is given, and one just inside the true gap may be missed. The edges' error also passes into the formation energies of charged states, and of those with a shallow or localised carrier.", "The remaining notes are on the crystal's structure and ground state.", "The gap in r²SCAN is typically 20 to 30% too narrow, by our tests."], "structure": {"cell": {"a": 8.215, "c": 5.94}, "sites": [["Ge", "6c", 0.0823, 0.5115, 0], ["Ge", "6c", 0.0859, 0.8326, 0.2963], ["N", "2a", 0, 0, 0.2972], ["N", "2b", "1/3", "2/3", 0.9391], ["N", "6c", 0.0032, 0.6835, 0.0428], ["N", "6c", 0.0447, 0.3884, 0.2722]], "relaxed_in": "r²SCAN", "starting_structure": "a calculated one from the Materials Project"}, "values": {"host_band_gap_eV": 3.8, "stable_charges": [1, -1], "transition_levels": [{"charges": "+1/-1", "above_valence_band_eV": 3.28, "below_conduction_band_eV": 0.51}], "formation_energy_with_fermi_level_at_valence_band_top_eV": {"+1": -1.19, "-1": 5.38}, "formation_energy_with_fermi_level_in_mid_gap_eV": 0.71, "growth_for_these_energies": {"favours_the_defect": "most", "chemical_potentials_from_elements_at_0_K_eV": {"H": -0.71}, "in_equilibrium_with": ["H₂ gas at 1000 K and 1 bar"]}}, "ground_state": {"method": "r²SCAN", "program": "our DFT code", "energy_above_hull_meV_per_atom": 0, "magnetic_order": "none"}, "notes_on_the_results": {"notes": ["Aligned by the mean electrostatic potential, HSE06's valence-band top lies 0.63 eV below r²SCAN's, and its conduction-band bottom 0.32 eV above r²SCAN's, whose gap is 2.84 eV with the supercell's settings. Unless it is said below, a deep level stays put while those edges move, so its depth changes by that edge's shift.", "The level (+1/−1) takes more than one electron at once (negative U), and there the charge 0 lies 0.47 eV higher by a hydrogen-like estimate.", "At a charge of +1, it has 1 N at 1.05 Å. At a charge of −1, it has 1 Ge at 1.60 Å.", "H₂ is taken as no richer than at 1000 K and 1 bar, and all else is at 0 K. With the Fermi level less than 1.19 eV above the valence-band top its energy is below zero, so it would form until it had pushed the Fermi level back."]}, "run_times": {"this_property": ["Our DFT code, r²SCAN single point (28 atoms, 36 k-points): 20 s on 4 vCPUs (AMD EPYC).", "Our DFT code, HSE06 single point with band energies (28 atoms, 36 k-points, bands at 1 k-point): 1.8 min on 16 vCPUs (AMD EPYC).", "Our DFT code, r²SCAN single point with band energies (28 atoms, 80 k-points, bands at 4 k-points): 23 s on 4 vCPUs (AMD EPYC).", "Our DFT code, r²SCAN DFPT Γ-point phonons, permittivity and Born charges with their ground state (28 atoms, 80 k-points, further k-points of its own for the field's response): 2.8 min on 16 vCPUs (AMD EPYC).", "pydefect, finite-size charge corrections, 19 runs: 2 to 4 s each on 4 vCPUs (AMD EPYC), summing to 51 s.", "Its runs, timed or not, include those on the perfect crystal, and any on an element, but not those behind its hull of competing phases."]}}